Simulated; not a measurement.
{"material": "amorphous P₀.₇Hf₀.₃O₂.₃₅ on GaN", "family": "amorphous insulators on GaN and silicon carbide", "design": {"channel": "GaN", "host": "P", "guest": "Hf", "share": 0.3, "nitrogen": 0}, "what": "one cell of amorphous P₀.₇Hf₀.₃O₂.₃₅", "formula": "Hf10O75P22", "method": "Quenched from the melt with the learned potential PET-MAD, which also gave the vibrations, and relaxed with its cell in r²SCAN (our DFT code). The gap with vibrations is from one snapshot, so its difference from the gap at rest is noisy. A gap is at Γ. It passes over one filled level for every 20 anions, and up to as many empty ones that are spread over fewer than ten atoms. The optical permittivity is from r²SCAN in VASP.", "check_against_measurements": {"summary": "Barriers for holes were compared with 18 photoemission values from three groups, mostly of simple oxides on GaN. A change of insulator within one group's values was 0.63 eV off, against 1.03 eV for predicting no change, but among the metal oxides alone it was hardly better than predicting no change. Barriers for electrons failed the same check (1.6 eV off, no better than no change), and oxynitrides, the interface's own dipole and the other properties are unchecked.", "properties": {"barrier for holes": {"bar": "missed, with an error in a change of 0.63 eV, where 0.5 was allowed and predicting no change gives 1.03", "least_change_taken_as_resolved": "0.65 eV"}}, "failed": {"barrier for electrons": "an error in a change of 1.63 eV, against a bar of 0.50 and 1.60 for predicting no change"}}, "known_limit": "Against 12 measured cases on GaN and SiC, ten of this method's conduction edges were within about 0.8 eV, as often high as low. MgO's was about 3 eV too low, and that of an oxide of Al and Ti 1.5 eV too high. So a change in the barrier for electrons between insulators was no better than predicting none.", "caveats": ["By our own rule, a cell is partly crystallised if its cations' strongest Bragg peak is over half a perfect crystal's. Glassy ones have 0.15 to 0.4 of it, and some lie between.", "The hybrid's gaps of these glasses can miss those of real films by about 2 eV either way. Silica's is 9.9 eV against a measured 8.9 (Afanas'ev and Stesmans, 2000), and MgO's barriers on GaN are 2.3 eV for holes and 0.1 for electrons, against a measured 1.2 and 2.8 (Supardan and colleagues, 2019)."], "quench_ps": 14.7, "partly_crystallised": false, "density_g_cm3": 3.53, "optical_permittivity_zz": 2.353, "gap_ev": {"r2scan": 5.365, "hse06": 6.586, "dielectric_dependent_pbe0": 9.189, "dielectric_dependent_pbe0_with_vibrations": 8.491}, "cations": {"Hf": {"anions_around": 5.7, "median_bond_angstrom": 2.09}, "P": {"anions_around": 4.0, "median_bond_angstrom": 1.537}}, "largest_force_left_ev_angstrom": 0.047, "structure_from_learned_potential": {"lattice_angstrom": [[12.049, 0.0, 0.0], [0.0, 12.049, 0.0], [0.0, 0.0, 12.049]], "sites_fractional": [["O", 0.6144, 0.553, 0.9388], ["O", 0.1468, 0.5983, 0.5266], ["O", 0.7878, 0.2229, 0.9161], ["O", 0.1604, 0.9176, 0.9448], ["O", 0.2896, 0.8112, 0.5198], ["O", 0.9709, 0.2424, 0.2017], ["O", 0.537, 0.6388, 0.7245], ["O", 0.8503, 0.1012, 0.5973], ["P", 0.5392, 0.4531, 0.9354], ["O", 0.0704, 0.5411, 0.3402], ["P", 0.8184, 0.5936, 0.5632], ["O", 0.8477, 0.7286, 0.5577], ["O", 0.919, 0.2047, 0.4008], ["P", 0.9128, 0.4266, 0.8576], ["P", 0.2413, 0.835, 0.8914], ["O", 0.6121, 0.2012, 0.5507], ["Hf", 0.6536, 0.6887, 0.0415], ["O", 0.3085, 0.706, 0.172], ["O", 0.5071, 0.5676, 0.544], ["O", 0.3858, 0.8582, 0.3364], ["Hf", 0.7687, 0.1875, 0.4752], ["P", 0.3431, 0.9018, 0.4481], ["P", 0.7225, 0.2981, 0.849], ["O", 0.224, 0.4289, 0.4244], ["O", 0.2228, 0.7313, 0.9623], ["O", 0.2795, 0.0945, 0.5908], ["P", 0.9857, 0.1675, 0.2994], ["O", 0.4346, 0.9595, 0.5131], ["O", 0.0017, 0.4692, 0.1575], ["O", 0.7059, 0.4282, 0.1327], ["Hf", 0.8528, 0.3676, 0.1373], ["O", 0.7284, 0.0309, 0.2112], ["O", 0.9298, 0.0468, 0.2635], ["O", 0.05, 0.0696, 0.6524], ["O", 0.7056, 0.5879, 0.623], ["O", 0.4802, 0.129, 0.3687], ["Hf", 0.5579, 0.4619, 0.2003], ["O", 0.3525, 0.2714, 0.4709], ["O", 0.9981, 0.9916, 0.4807], ["Hf", 0.0977, 0.8038, 0.0642], ["O", 0.4744, 0.1821, 0.6894], ["O", 0.2043, 0.5195, 0.1847], ["O", 0.3992, 0.5221, 0.2463], ["P", 0.7598, 0.4424, 0.3915], ["P", 0.0782, 0.5513, 0.2046], ["Hf", 0.4257, 0.1272, 0.5334], ["Hf", 0.1452, 0.0993, 0.5047], ["O", 0.5336, 0.9884, 0.9354], ["O", 0.4492, 0.4609, 0.8475], ["O", 0.2983, 0.4052, 0.619], ["P", 0.923, 0.7834, 0.6482], ["O", 0.5266, 0.7807, 0.9852], ["P", 0.8281, 0.8066, 0.1449], ["P", 0.4691, 0.8946, 0.9754], ["O", 0.8909, 0.4218, 0.9819], ["O", 0.779, 0.0184, 0.41], ["O", 0.7587, 0.2173, 0.1302], ["O", 0.6777, 0.2359, 0.7402], ["O", 0.5471, 0.3761, 0.6566], ["O", 0.9257, 0.5572, 0.8298], ["O", 0.3585, 0.1178, 0.2062], ["O", 0.897, 0.9105, 0.6485], ["P", 0.8184, 0.9893, 0.2964], ["Hf", 0.2121, 0.7229, 0.6353], ["O", 0.6931, 0.2037, 0.3248], ["O", 0.0426, 0.7629, 0.6298], ["O", 0.4907, 0.4214, 0.046], ["O", 0.2509, 0.9856, 0.407], ["O", 0.7942, 0.564, 0.4379], ["O", 0.8266, 0.8644, 0.2723], ["Hf", 0.4286, 0.5084, 0.6871], ["O", 0.0023, 0.3649, 0.8068], ["O", 0.8446, 0.4163, 0.3032], ["O", 0.6033, 0.7612, 0.5551], ["O", 0.154, 0.2694, 0.5318], ["O", 0.6416, 0.4528, 0.3521], ["O", 0.7698, 0.3578, 0.4869], ["O", 0.3036, 0.6141, 0.6983], ["O", 0.6129, 0.3462, 0.899], ["P", 0.9001, 0.6753, 0.8756], ["O", 0.2587, 0.6225, 0.3563], ["O", 0.7902, 0.4013, 0.8029], ["P", 0.2586, 0.3393, 0.5212], ["O", 0.8138, 0.6836, 0.158], ["P", 0.1744, 0.5475, 0.4187], ["O", 0.7256, 0.8472, 0.084], ["O", 0.0002, 0.7218, 0.9305], ["O", 0.7907, 0.6816, 0.9306], ["O", 0.1681, 0.9044, 0.1725], ["O", 0.5631, 0.1395, 0.1754], ["P", 0.458, 0.1805, 0.255], ["P", 0.3053, 0.5994, 0.2294], ["P", 0.5819, 0.6531, 0.6054], ["P", 0.9488, 0.0218, 0.5935], ["O", 0.9115, 0.5349, 0.6118], ["Hf", 0.3139, 0.9506, 0.2135], ["O", 0.4635, 0.304, 0.247], ["O", 0.3654, 0.8728, 0.8899], ["O", 0.4066, 0.9133, 0.0883], ["O", 0.0653, 0.671, 0.1734], ["O", 0.215, 0.8207, 0.7678], ["O", 0.1029, 0.1415, 0.3358], ["P", 0.574, 0.2556, 0.6629], ["O", 0.8785, 0.745, 0.7615], ["P", 0.6864, 0.156, 0.2082], ["O", 0.5829, 0.6184, 0.1648], ["O", 0.9377, 0.8523, 0.1013]]}, "structure_after_r2scan": {"lattice_angstrom": [[11.853, -0.218, -0.051], [-0.218, 11.58, 0.2], [-0.051, 0.2, 12.572]], "sites_fractional": [["O", 0.6027, 0.5499, 0.9172], ["O", 0.1396, 0.624, 0.5091], ["O", 0.7654, 0.1951, 0.9145], ["O", 0.1563, 0.9416, 0.9164], ["O", 0.3246, 0.779, 0.5387], ["O", 0.9804, 0.2455, 0.2275], ["O", 0.5244, 0.6418, 0.7088], ["O", 0.8214, 0.089, 0.5968], ["P", 0.5269, 0.4419, 0.9264], ["O", 0.0823, 0.5786, 0.3213], ["P", 0.8024, 0.586, 0.5643], ["O", 0.8384, 0.725, 0.5707], ["O", 0.9232, 0.1939, 0.4173], ["P", 0.9185, 0.4078, 0.8731], ["P", 0.247, 0.8611, 0.8784], ["O", 0.6109, 0.2121, 0.5522], ["Hf", 0.6421, 0.6934, 0.0069], ["O", 0.3498, 0.7311, 0.1898], ["O", 0.4711, 0.5688, 0.5417], ["O", 0.3423, 0.8767, 0.3533], ["Hf", 0.7594, 0.1806, 0.4675], ["P", 0.3228, 0.8924, 0.4715], ["P", 0.7118, 0.2852, 0.8533], ["O", 0.211, 0.4453, 0.4198], ["O", 0.2345, 0.7585, 0.958], ["O", 0.2748, 0.1161, 0.5861], ["P", 0.9898, 0.1609, 0.3193], ["O", 0.4181, 0.9723, 0.5116], ["O", 0.0301, 0.4727, 0.155], ["O", 0.7156, 0.4205, 0.1341], ["Hf", 0.8696, 0.3705, 0.1488], ["O", 0.7316, 0.0184, 0.2106], ["O", 0.9297, 0.0399, 0.2792], ["O", 0.0251, 0.0766, 0.6574], ["O", 0.6779, 0.5768, 0.596], ["O", 0.4961, 0.1423, 0.37], ["Hf", 0.5656, 0.4578, 0.1862], ["O", 0.3432, 0.2854, 0.4551], ["O", 0.9728, 0.9726, 0.5021], ["Hf", 0.0943, 0.8316, 0.0405], ["O", 0.4721, 0.1749, 0.6832], ["O", 0.2323, 0.5394, 0.1921], ["O", 0.4262, 0.5368, 0.2631], ["P", 0.7681, 0.452, 0.3811], ["P", 0.1016, 0.5693, 0.1934], ["Hf", 0.4226, 0.1429, 0.5266], ["Hf", 0.1285, 0.0923, 0.522], ["O", 0.5515, 0.0257, 0.9217], ["O", 0.431, 0.4464, 0.8454], ["O", 0.2888, 0.4047, 0.6064], ["P", 0.9093, 0.772, 0.666], ["O", 0.535, 0.8052, 0.945], ["P", 0.845, 0.7824, 0.1621], ["P", 0.482, 0.9252, 0.9552], ["O", 0.9079, 0.3958, 0.9934], ["O", 0.7644, 0.0049, 0.4059], ["O", 0.7798, 0.2091, 0.1246], ["O", 0.6774, 0.2416, 0.7369], ["O", 0.539, 0.3811, 0.6603], ["O", 0.9464, 0.5457, 0.8507], ["O", 0.373, 0.0947, 0.2161], ["O", 0.8816, 0.9019, 0.6747], ["P", 0.8142, 0.9754, 0.302], ["Hf", 0.2054, 0.7243, 0.6417], ["O", 0.7145, 0.2044, 0.311], ["O", 0.0317, 0.7523, 0.6588], ["O", 0.489, 0.4141, 0.0388], ["O", 0.2028, 0.9369, 0.4861], ["O", 0.8058, 0.5696, 0.4398], ["O", 0.8274, 0.8479, 0.28], ["Hf", 0.409, 0.5045, 0.69], ["O", 0.9974, 0.341, 0.8162], ["O", 0.8595, 0.4313, 0.302], ["O", 0.5883, 0.7659, 0.539], ["O", 0.1386, 0.2742, 0.5199], ["O", 0.6518, 0.4686, 0.3346], ["O", 0.7677, 0.3565, 0.469], ["O", 0.2757, 0.6013, 0.7099], ["O", 0.5984, 0.3325, 0.8939], ["P", 0.9028, 0.6647, 0.881], ["O", 0.2794, 0.641, 0.3594], ["O", 0.7886, 0.3985, 0.8293], ["P", 0.2472, 0.3453, 0.5083], ["O", 0.8663, 0.6617, 0.1919], ["P", 0.1764, 0.5722, 0.4101], ["O", 0.7364, 0.8059, 0.1002], ["O", 0.9981, 0.7416, 0.9168], ["O", 0.8016, 0.6542, 0.9501], ["O", 0.1865, 0.9172, 0.145], ["O", 0.5735, 0.1406, 0.1767], ["P", 0.4682, 0.1753, 0.2549], ["P", 0.3334, 0.616, 0.2448], ["P", 0.5597, 0.6539, 0.59], ["P", 0.9247, 0.0148, 0.6042], ["O", 0.8812, 0.5192, 0.6278], ["Hf", 0.3366, 0.9181, 0.195], ["O", 0.4637, 0.303, 0.2333], ["O", 0.3687, 0.9186, 0.8812], ["O", 0.4357, 0.9241, 0.0704], ["O", 0.0959, 0.6854, 0.1397], ["O", 0.2295, 0.8339, 0.761], ["O", 0.1061, 0.1267, 0.3557], ["P", 0.5723, 0.2582, 0.6625], ["O", 0.8548, 0.7174, 0.769], ["P", 0.7014, 0.1512, 0.2022], ["O", 0.5792, 0.6173, 0.1276], ["O", 0.9419, 0.8563, 0.1102]]}, "run_times": ["r²SCAN and HSE06 on the channel's crystal in our DFT code (4 atoms): 11 s on 16 vCPUs (Intel Xeon).", "melt, quench and vibrations of the glass with PET-MAD, 6 runs (107 atoms): 994 to 3,502 s each on 4 vCPUs (AMD EPYC, Intel Xeon).", "r²SCAN relaxation of the glass in our DFT code, 6 runs (107 atoms): 301 to 985 s each on 16 vCPUs (AMD EPYC, Intel Xeon).", "levels of the glass in our DFT code, once with HSE06 and twice with dielectric-dependent PBE0, 6 runs (107 atoms): 343 to 1,251 s each on 16 vCPUs (AMD EPYC, Intel Xeon).", "melt and quench of the insulator on the channel with PET-MAD, 10 runs (291 atoms): 804 to 2,392 s each on 16 vCPUs (AMD EPYC, Intel Xeon).", "r²SCAN relaxation of the stack in our DFT code, 10 runs (381 atoms): 483 to 1,028 s each on 16 vCPUs (AMD EPYC, Intel Xeon)."]}